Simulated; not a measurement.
{"material": "amorphous SiO₂/largely crystalline HfO₂ with an oxide layer of 50% Na and 50% Ti", "family": "dipole layers between amorphous silica and largely crystalline hafnia", "design": {"dopant": "Ti", "codopant": "Na", "share": 50}, "added_cations_1e14_per_cm2": {"Na": 3.63, "Ti": 3.63}, "method": "Learned potentials made this structure. NEP89 quenched the two films, and PET-MAD relaxed them, and then, with every mass set to 25 u, melted the middle of the stack at 5000 K, held it at 3200 K for 4.5 ps, cooled it to 1400 K in 9 ps and then to 100 K, and relaxed it. r²SCAN at 500 eV (PAW, Γ point, dipole correction) then relaxed it for up to 12 steps, towards 0.12 eV/Å. Atoms tagged 0 stayed where the potentials put them, and those tagged 2 moved as one body. The undoped stacks' and crystalline oxides' values were calculated beforehand in the DFT code, with the same PAW files. A threshold shift is the vacuum step of a blank, which is the same stack with a layer of HfO₂, less this stack's.", "check_against_measurements": "This method missed its check: for six elements, differences between mean shifts were 0.32 V off, where 0.25 was allowed and predicting no change gives 0.44. That supports a large change's direction, and not its size. The other quantities are unchecked. No measured shift was compared for Na. Measured with Ti alone, in other stacks: about +0.25 V for 1 nm of its oxide (Maeng et al., Applied Physics Letters 96, 082905, 2010).", "limits": "There is no silicon channel, gate metal or fixed charge, and the layer was put at the interface by hand. The potentials have no explicit long-range electrostatics. PET-MAD's energies favour large dipoles more than r²SCAN's do, so it probably exaggerates differences between layers. The slab's free faces can set its gap. The melt's height is fixed by an assumed volume for each oxide, which the added thickness mostly repeats.", "note": "This is one small glass. Its step scatters from glass to glass by 0.6 to 1.2 V, depending on the layer, so only the mean of many is a prediction. A state's shares are as the DFT code divides it among the atoms, and another division would give other shares.", "zero_of_the_shifts": "The blank only adds HfO₂ to HfO₂, which should shift nothing, yet its vacuum step lies 0.26 ± 0.05 V from that of the stack with no layer, for an unknown cause. So the zero of these shifts is unsure by about that much, and those from the blank were mostly more negative than the measured ones.", "threshold_shift_of_all_cells_V": {"mean": -0.97, "standard_error": 0.075, "cells": 127, "mean_from_the_stack_with_no_layer": -0.704}, "r2SCAN": {"vacuum_step_hafnia_less_silica_eV": 1.147, "slab_gap_eV": 3.0, "highest_filled_state_shares": {"Si": 0.0, "O": 0.94, "Hf": 0.06, "Ti": 0.0, "Na": 0.0}, "lowest_empty_state_shares": {"Si": 0.32, "O": 0.65, "Hf": 0.0, "Ti": 0.01, "Na": 0.02}, "threshold_shift_V": -2.773, "largest_force_left_eV_per_angstrom": 0.094, "dopants": {"Na": {"effective_coordination_number": 3.91, "oxygen_bond_angstrom": 2.354, "share_of_its_oxygens_on_Si": 0.47, "share_of_its_oxygens_on_Hf": 0.6}, "Ti": {"effective_coordination_number": 4.1, "oxygen_bond_angstrom": 1.834, "share_of_its_oxygens_on_Si": 0.29, "share_of_its_oxygens_on_Hf": 0.5}}, "Si_O_Si_bridges": 43, "oxygens_on_one_Si": 10, "O_O_bonds": 0}, "structure_from_the_learned_potentials": {"cell_angstrom": [10.5, 10.5, 29.0], "elements": "Si Si O O Si O O Si O Si Si Si O O O O Si Si O O O O Si O O O O O Si O Si O O O O O Si O Si O Si O O O O O O O O O Si O Si Si Si Si O Si O O O O O Si Si O O O O O O Si O O O O O O Hf O O O O O Hf O O Hf O Hf O O Hf O O O Hf Hf O Hf Hf O O Hf O O O O Hf Hf O Hf Hf Hf O O O O Hf O O O O O O O Hf O Hf Hf O O Hf O O O O Hf Hf Hf O Hf O O O O Ti Na Ti O Na O O O Na O O Ti Ti O O Na", "tags": "100111101110010111010010101001011010100111000111111010001110000100111010112212212112222221111121121222211212222121211112221111112122212121211122111111111111111111", "positions_angstrom": [[7.02, 2.346, 15.002], [10.06, 7.42, 6.533], [2.42, 7.739, 7.671], [3.507, 7.736, 9.856], [1.034, 0.845, 18.97], [0.553, 3.513, 9.655], [5.32, 7.751, 11.679], [6.4, 3.985, 7.079], [7.089, 7.536, 16.035], [3.489, 4.161, 11.637], [8.286, 2.404, 11.902], [7.18, 6.887, 6.226], [9.618, 8.591, 7.584], [4.277, 2.791, 12.071], [2.889, 2.609, 8.595], [0.956, 9.766, 10.496], [0.388, 3.698, 11.292], [7.603, 4.803, 9.824], [6.654, 5.325, 6.136], [10.197, 5.093, 11.807], [2.307, 5.9, 5.875], [6.117, 7.909, 5.496], [6.554, 6.652, 11.913], [0.992, 3.598, 7.069], [4.163, 4.302, 10.165], [8.722, 7.001, 5.667], [0.098, 7.495, 11.014], [6.251, 1.048, 8.643], [8.091, 9.01, 7.949], [7.733, 1.162, 15.87], [3.432, 8.661, 8.521], [2.712, 1.127, 10.656], [0.56, 2.218, 18.199], [0.709, 1.144, 8.517], [6.445, 5.696, 10.57], [4.889, 4.062, 7.649], [9.428, 6.392, 11.201], [2.571, 5.163, 8.35], [4.986, 8.916, 6.121], [2.501, 8.158, 12.05], [1.773, 0.329, 9.594], [0.355, 9.048, 13.16], [0.806, 8.001, 5.629], [0.138, 6.085, 7.294], [6.625, 2.439, 6.498], [7.732, 2.442, 13.427], [5.34, 0.456, 10.873], [8.159, 7.09, 11.924], [7.826, 3.607, 10.892], [8.901, 5.812, 9.765], [3.77, 7.333, 11.444], [2.778, 10.134, 8.514], [0.972, 8.696, 11.736], [1.266, 2.675, 8.404], [3.678, 4.028, 8.715], [6.469, 0.862, 7.018], [6.307, 6.196, 13.419], [4.064, 1.209, 11.616], [5.476, 1.802, 14.832], [7.447, 4.266, 8.278], [7.717, 10.283, 6.962], [4.834, 8.659, 7.727], [3.55, 8.438, 5.434], [6.763, 0.374, 10.042], [1.484, 5.181, 7.124], [7.299, 7.582, 7.712], [1.922, 3.783, 11.805], [7.594, 9.531, 9.456], [7.834, 1.076, 11.048], [5.354, 0.035, 6.093], [3.595, 5.779, 11.988], [2.321, 7.546, 6.056], [3.005, 9.098, 17.8], [8.19, 9.591, 17.826], [3.679, 4.311, 23.515], [6.124, 7.805, 23.562], [8.131, 2.571, 17.991], [6.444, 6.053, 21.75], [7.561, 0.805, 22.03], [1.613, 6.494, 14.295], [3.723, 6.05, 21.554], [0.371, 6.107, 18.115], [2.624, 7.68, 19.895], [8.978, 9.553, 21.553], [7.562, 4.304, 22.036], [8.932, 7.806, 23.511], [3.678, 0.806, 23.505], [2.312, 7.802, 22.032], [6.119, 0.801, 23.555], [1.402, 4.297, 18.208], [2.487, 0.882, 19.706], [3.74, 0.379, 12.926], [9.274, 9.567, 19.486], [5.606, 5.986, 17.849], [8.926, 0.807, 23.507], [5.702, 9.521, 17.811], [2.686, 5.47, 15.63], [10.226, 6.053, 23.139], [5.541, 2.469, 17.578], [2.313, 4.304, 22.036], [4.977, 9.551, 23.134], [6.443, 2.555, 21.748], [1.198, 9.554, 21.752], [6.813, 4.286, 17.948], [10.396, 7.918, 19.641], [6.123, 4.3, 23.566], [2.805, 5.96, 17.706], [8.971, 2.558, 21.554], [4.975, 6.052, 23.142], [2.309, 0.805, 22.035], [3.722, 2.561, 21.556], [9.355, 6.074, 19.471], [7.564, 7.803, 22.036], [4.121, 2.602, 19.362], [1.194, 6.053, 21.745], [0.565, 9.961, 18.263], [4.274, 6.739, 15.437], [7.888, 7.799, 19.829], [9.279, 2.619, 19.563], [8.93, 4.311, 23.512], [3.726, 9.551, 21.55], [1.192, 2.554, 21.745], [3.095, 3.069, 17.691], [5.199, 7.74, 19.573], [10.413, 4.262, 19.661], [10.342, 0.844, 20.104], [1.406, 7.953, 18.181], [3.332, 0.976, 15.885], [10.225, 9.553, 23.141], [4.102, 6.004, 19.346], [0.874, 7.801, 23.562], [0.868, 0.805, 23.564], [4.974, 2.554, 23.141], [5.258, 4.221, 19.507], [0.873, 4.301, 23.562], [5.115, 0.823, 19.448], [3.682, 7.804, 23.504], [4.155, 9.455, 19.287], [10.224, 2.554, 23.139], [6.734, 7.725, 18.076], [3.644, 3.882, 15.048], [6.818, 0.761, 18.039], [6.448, 9.552, 21.742], [8.972, 6.055, 21.554], [9.945, 2.513, 11.9], [7.111, 3.768, 15.811], [5.774, 7.374, 14.824], [9.839, 2.375, 16.196], [4.175, 10.379, 14.615], [7.812, 0.769, 19.854], [1.301, 6.719, 9.395], [0.582, 8.104, 16.215], [8.158, 5.928, 17.87], [1.033, 4.378, 16.237], [8.006, 9.528, 15.442], [5.605, 9.206, 14.506], [2.678, 4.328, 19.902], [4.169, 2.515, 16.112], [1.355, 8.246, 14.614], [2.883, 9.126, 14.777], [7.877, 4.302, 19.883], [9.682, 6.066, 16.092]]}, "structure_after_r2SCAN": {"cell_angstrom": [10.5, 10.5, 29.0], "elements": "Si Si O O Si O O Si O Si Si Si O O O O Si Si O O O O Si O O O O O Si O Si O O O O O Si O Si O Si O O O O O O O O O Si O Si Si Si Si O Si O O O O O Si Si O O O O O O Si O O O O O O Hf O O O O O Hf O O Hf O Hf O O Hf O O O Hf Hf O Hf Hf O O Hf O O O O Hf Hf O Hf Hf Hf O O O O Hf O O O O O O O Hf O Hf Hf O O Hf O O O O Hf Hf Hf O Hf O O O O Ti Na Ti O Na O O O Na O O Ti Ti O O Na", "tags": "100111101110010111010010101001011010100111000111111010001110000100111010112212212112222221111121121222211212222121211112221111112122212121211122111111111111111111", "positions_angstrom": [[7.209, 2.06, 14.891], [10.06, 7.42, 6.533], [2.42, 7.739, 7.671], [3.553, 7.709, 9.826], [1.323, 0.512, 18.796], [0.588, 3.551, 9.635], [5.382, 7.729, 11.615], [6.4, 3.985, 7.079], [7.326, 7.252, 15.879], [3.564, 4.122, 11.642], [8.394, 2.352, 11.82], [7.18, 6.887, 6.226], [9.618, 8.591, 7.584], [4.326, 2.741, 12.066], [2.889, 2.609, 8.595], [0.986, 9.781, 10.528], [0.455, 3.708, 11.277], [7.667, 4.785, 9.804], [6.654, 5.325, 6.136], [10.25, 5.1, 11.771], [2.307, 5.9, 5.875], [6.117, 7.909, 5.496], [6.596, 6.61, 11.831], [0.992, 3.598, 7.069], [4.209, 4.248, 10.152], [8.722, 7.001, 5.667], [0.121, 7.506, 10.946], [6.251, 1.048, 8.643], [8.091, 9.01, 7.949], [7.955, 0.855, 15.683], [3.432, 8.661, 8.521], [2.762, 1.126, 10.636], [0.845, 1.881, 18.022], [0.709, 1.144, 8.517], [6.489, 5.687, 10.471], [4.889, 4.062, 7.649], [9.471, 6.39, 11.15], [2.571, 5.163, 8.35], [4.986, 8.916, 6.121], [2.526, 8.092, 11.99], [1.788, 0.337, 9.609], [0.412, 8.909, 13.183], [0.806, 8.001, 5.629], [0.138, 6.085, 7.294], [6.625, 2.439, 6.498], [7.87, 2.277, 13.324], [5.403, 0.446, 10.878], [8.191, 7.085, 11.843], [7.908, 3.603, 10.873], [8.967, 5.788, 9.715], [3.828, 7.3, 11.419], [2.778, 10.134, 8.514], [1.003, 8.665, 11.732], [1.266, 2.675, 8.404], [3.678, 4.028, 8.715], [6.469, 0.862, 7.018], [6.367, 6.024, 13.276], [4.103, 1.163, 11.624], [5.677, 1.508, 14.668], [7.447, 4.266, 8.278], [7.717, 10.283, 6.962], [4.834, 8.659, 7.727], [3.55, 8.438, 5.434], [6.792, 0.363, 10.025], [1.484, 5.181, 7.124], [7.299, 7.582, 7.712], [1.985, 3.778, 11.786], [7.585, 9.505, 9.438], [7.944, 1.07, 10.909], [5.354, 0.035, 6.093], [3.686, 5.746, 11.943], [2.321, 7.546, 6.056], [3.294, 8.768, 17.645], [8.476, 9.276, 17.656], [3.992, 3.96, 23.343], [6.438, 7.455, 23.391], [8.404, 2.229, 17.818], [6.758, 5.703, 21.579], [7.874, 0.455, 21.859], [1.851, 6.249, 14.138], [4.037, 5.7, 21.383], [0.656, 5.778, 17.96], [2.937, 7.323, 19.722], [9.291, 9.202, 21.382], [7.875, 3.954, 21.865], [9.245, 7.455, 23.34], [3.991, 0.456, 23.334], [2.626, 7.452, 21.861], [6.433, 0.45, 23.384], [1.675, 3.967, 18.063], [2.784, 0.552, 19.519], [3.768, 0.252, 12.866], [9.572, 9.235, 19.32], [5.876, 5.653, 17.692], [9.239, 0.457, 23.335], [5.98, 9.184, 17.653], [2.906, 5.194, 15.497], [10.539, 5.703, 22.968], [5.79, 2.127, 17.414], [2.626, 3.954, 21.865], [5.291, 9.201, 22.962], [6.756, 2.205, 21.577], [1.511, 9.204, 21.581], [7.088, 3.964, 17.823], [10.701, 7.587, 19.496], [6.437, 3.95, 23.394], [3.084, 5.615, 17.548], [9.285, 2.208, 21.383], [5.288, 5.701, 22.97], [2.623, 0.455, 21.863], [4.036, 2.211, 21.384], [9.645, 5.744, 19.309], [7.878, 7.452, 21.864], [4.406, 2.26, 19.214], [1.507, 5.702, 21.574], [0.856, 9.626, 18.096], [4.441, 6.541, 15.355], [8.198, 7.467, 19.654], [9.565, 2.272, 19.392], [9.243, 3.96, 23.34], [4.039, 9.2, 21.378], [1.506, 2.203, 21.573], [3.368, 2.761, 17.533], [5.501, 7.403, 19.416], [10.697, 3.921, 19.492], [10.652, 0.509, 19.944], [1.703, 7.619, 18.06], [3.567, 0.7, 15.812], [10.538, 9.202, 22.97], [4.393, 5.668, 19.195], [1.188, 7.451, 23.39], [1.182, 0.455, 23.392], [5.288, 2.203, 22.97], [5.552, 3.872, 19.347], [1.186, 3.951, 23.391], [5.428, 0.493, 19.299], [3.995, 7.454, 23.333], [4.452, 9.119, 19.128], [10.537, 2.204, 22.968], [7.012, 7.387, 17.937], [3.91, 3.642, 14.897], [7.096, 0.42, 17.897], [6.762, 9.202, 21.571], [9.285, 5.705, 21.382], [10.046, 2.486, 11.826], [7.311, 3.473, 15.694], [5.941, 7.172, 14.75], [10.069, 2.085, 16.046], [4.353, 10.151, 14.51], [8.125, 0.432, 19.679], [1.389, 6.686, 9.439], [0.821, 7.78, 16.101], [8.432, 5.599, 17.708], [1.287, 4.074, 16.071], [8.356, 9.218, 15.316], [5.787, 8.986, 14.381], [2.972, 3.982, 19.728], [4.413, 2.258, 15.993], [1.548, 7.983, 14.511], [3.077, 8.882, 14.641], [8.177, 3.957, 19.707], [9.949, 5.738, 15.962]]}, "run_times": ["melt and quench of 2 cells with the learned potential PET-MAD, 64 runs (162 atoms): 1,758 to 5,861 s each on 4 vCPUs (AMD EPYC, Intel Xeon).", "r²SCAN relaxation, 127 runs (162 atoms): 90 to 885 s each on 16 vCPUs (AMD EPYC, Intel Xeon).", "HSE06 single point, 4 runs (162 atoms): 445 to 780 s each on 16 vCPUs (AMD EPYC, Intel Xeon)."]}